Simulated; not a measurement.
{"formula": "Fe2Rh5Ga", "space_group": "Pbam", "property": "magnetocrystalline anisotropy and orbital moments", "method": {"name": "r²SCAN with spin–orbit coupling, in the projected form, by second variation, summed by tetrahedra, without the spins' canting", "program": "dft", "known_error": "On 20 ferromagnetic metals in our tests, given their measured structures and orders, it had the measured easy direction for 16 and the anisotropy constant within a factor of two for 10, but another order can reverse its sign. r²SCAN has no unique form for spins that can tilt. On 60 random magnets with small cells, in the DFT code but with smearing, older PAW data and coarser k-meshes, the spin–orbit part in its multicollinear form, which we trust less, differed from the projected form's by a median of 21%, and had the other sign for 6."}, "notes": ["The anisotropy field is 2K/M, the magnetic hardness is √(K/μ₀M²), and the bound on the energy product is for a coercivity as large as that field.", "The anisotropy is for 0 K, and includes the dipolar energy. We haven't tested the orbital moments against measurements.", "An element's sites are numbered as they come in the structure.", "The remaining notes are on the crystal's structure and ground state.", "r²SCAN puts the magnetic metals Cr, Fe and Co too low in energy beside many of their compounds, so one that has been made can seem unstable, most of all where that element is among its competing phases.", "r²SCAN can give a metal moments that are too large, or that the real one lacks, and can choose the wrong order."], "values": {"anisotropy_constant_MJ_per_m3": 0.9, "anisotropy_energy_meV_per_magnetic_atom": 0.31, "easy_axis": "a", "hard_axis": "c", "direction_is_clear_of_the_k_point_error": true, "anisotropy_field_T": 2.2, "magnetic_hardness_parameter": 1.03, "bound_on_the_energy_product_kJ_per_m3": 213, "spin_magnetisation_T": 1.03, "orbital_moments_μB": {"spins along a": {"Fe": 0.06, "Rh1": 0.036, "Rh2": 0.025, "Rh3": 0.049}, "spins along b": {"Fe": 0.06, "Rh1": 0.04, "Rh2": 0.026, "Rh3": 0.035}}}, "structure": {"cell": {"a": 5.243, "b": 10.215, "c": 4.051}, "sites": [["Fe", "4g", 0.1704, 0.1352, 0], ["Rh", "2b", 0, 0, 0.5], ["Rh", "4g", 0.1817, 0.3874, 0], ["Rh", "4h", 0.1059, 0.7394, 0.5], ["Ga", "2d", 0, 0.5, 0.5]], "relaxed_in": "r²SCAN", "starting_structure": "a calculated one from the Alexandria database"}, "ground_state": {"method": "r²SCAN", "program": "dft", "energy_above_hull_meV_per_atom": 49, "magnetic_order": "ferromagnetic"}, "notes_on_the_results": {"notes": ["Spin–orbit coupling is added to the collinear state by second variation. In r²SCAN the spin moments within atomic spheres are Fe 3.42, Rh1 0.70, Rh2 0.58, Rh3 0.66, Ga −0.05 μB. The magnetic atoms are taken to be those of Fe.", "The easiest direction is a. Spins along b cost 0.305 meV per magnetic atom more, and along c, the hardest, 0.344. The barrier between the first two is K = 0.90 MJ/m³, to within about 0.05 from the k-points and how they are summed.", "In meV per magnetic atom, the energy along b less that along a is made of +0.280 from spin–orbit coupling in second variation with smearing, +0.031 from removing the smearing and −0.006 from the dipolar fields between the atoms (without a sample's shape). Half the change in each element's spin–orbit energy is Fe +0.022, Rh +0.251, Ga +0.008. That splits what two elements cause together equally between them, and would add up to the first part if second order were exact.", "Orbital moments are means over a site's atoms, projected on orthogonalised (Löwdin) atomic orbitals, in second variation, and positive where parallel to the atom's spin.", "The dipolar part is summed over the spin density of the run without spin–orbit coupling. It leaves out each atom's field on itself, taking an atom to be all the points that lie nearest to it. With touching spheres as the atoms, it would be −0.005 meV per magnetic atom, in place of −0.006.", "In its projected form, r²SCAN sees the spin density only along the direction that is being tested, so a tilt of the spins away from that direction has no exchange field. Symmetry lets the spins cant when they lie along some of these directions. The projected form leaves out the energy of that canting, which can exceed the whole anisotropy, and reverse its sign.", "The finest k-mesh has 1,728 points. The directions' energies are summed on it by tetrahedra, which have no smearing but converge more slowly with the k-mesh. The density, the spin and orbital moments and the elements' shares have a Gaussian smearing of 0.1 eV. The PAW data and the cutoff, of 561 eV, are the defaults of the DFT code."]}, "run_times": {"this_property": ["r²SCAN single point (16 atoms, 216 k-points, spin-polarised): 40 s on 8 vCPUs (Intel Xeon).", "NumPy and SciPy, dipolar sum over the spin density: 7 s on 8 vCPUs (Intel Xeon).", "r²SCAN single point with force-theorem magnetic anisotropy, continued from the converged state (16 atoms, 216 k-points, 1,728-point k-mesh for the non-self-consistent bands, spin-polarised): 8.0 min on 8 vCPUs (Intel Xeon).", "Together these used 70 vCPU-minutes."]}}